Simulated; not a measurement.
{"formula": "PrZnPO", "space_group": "R-3m", "property": "electronic permittivity and Born charges", "method": {"name": "HSE06 perturbation theory, with the ions held, on the structure from r²SCAN", "program": "our DFT code", "known_error": "In our tests of HSE06 on 19 crystals without moments, the electronic permittivity was typically 2% from the measured one, and at worst 35% too low, but no tested crystal had 4f in the core."}, "notes": ["The indices and the reflectance, at normal incidence, hold well below the gap and above the vibrations, and the polarisability is by Clausius and Mossotti's relation. A single permittivity is a mean over directions, and the single index and the reflectance follow from the mean electronic permittivity. The principal indices are listed lowest first, and the birefringence is their spread.", "Tensors have x along a and y in the plane of a and b, and a Born tensor is that of the atom at its site's listed position, with a row for each direction of the field.", "The structure's stability wasn't tested in HSE06.", "The remaining notes are on the crystal's structure and ground state.", "Pr is calculated as trivalent, with its 4f electrons held in the core, so their moment and levels are left out. Its PAW file is pslibrary's, regenerated with an added f projector that was set by agreement with VASP.", "Pr's filled 4f level can really lie above the anions' bands, and narrow the gap greatly.", "The gap in r²SCAN is typically 20 to 30% too narrow, by our tests."], "caution": "Some of these results are doubtful; see the notes after them.", "structure": {"cell": {"a": 4.004, "c": 31.35}, "sites": [["Pr", "6c", 0, 0, 0.1182], ["Zn", "6c", 0, 0, 0.304], ["P", "6c", 0, 0, 0.3847], ["O", "6c", 0, 0, 0.195]], "relaxed_in": "r²SCAN", "starting_structure": "a calculated one from the Materials Project"}, "values": {"electronic_permittivity": 7.34, "refractive_index": 2.71, "principal_refractive_indices": [2.602, 2.762, 2.762], "birefringence": 0.16, "reflectance_below_the_gap": 0.212, "electronic_polarisability_Å3_per_formula_unit": 11.8, "electronic_permittivity_tensor": [[7.63, 0, 0], [0, 7.63, 0], [0, 0, 6.77]], "born_charges_e": [{"site": "Pr", "mean": 4.35, "tensor": [[3.92, 0, 0], [0, 3.92, 0], [0, 0, 5.23]]}, {"site": "Zn", "mean": 1.72, "tensor": [[1.94, 0, 0], [0, 1.94, 0], [0, 0, 1.27]]}, {"site": "P", "mean": -2.85, "tensor": [[-3.0, 0, 0], [0, -3.0, 0], [0, 0, -2.56]]}, {"site": "O", "mean": -3.22, "tensor": [[-2.86, 0, 0], [0, -2.86, 0], [0, 0, -3.93]]}]}, "ground_state": {"method": "r²SCAN", "program": "our DFT code", "energy_above_hull_meV_per_atom": 0, "magnetic_order_without_4f_moments": "none"}, "notes_on_the_results": {"notes": ["The field's k-mesh was a little too coarse. So HSE06's response is corrected by two thirds of the change that r²SCAN shows from that mesh to a converged one, since HSE06's electronic permittivity changed by about that share in our tests. Uncorrected, the mean electronic permittivity is 7.18.", "Where the gap without exact exchange is narrow or closed, as it is here, HSE06's electronic permittivity can be far off.", "The remaining notes are on the crystal's structure and ground state.", "Learned potentials relaxed some other structures of this formula and put them higher, and DFT didn't calculate them, so one may still be lower."]}, "run_times": {"this_property": ["Our DFT code, HSE06 single point (8 atoms, 64 k-points): 30 s on 16 vCPUs (AMD EPYC).", "Our DFT code, HSE06 DFPT permittivity and Born charges with their ground state (8 atoms, 64 k-points): 11 min on 16 vCPUs (AMD EPYC).", "Our DFT code, r²SCAN DFPT permittivity and Born charges with their ground state (8 atoms, 64 k-points): 77 s on 4 vCPUs (AMD EPYC).", "Our DFT code, r²SCAN DFPT permittivity and Born charges with their ground state (8 atoms, 169 k-points, 784-point k-mesh for the field's response in a reduced basis, 1,568-point k-mesh for the sum of the electric susceptibility): 3.8 min on 16 vCPUs (AMD EPYC).", "Together these used 4.1 vCPU-hours."]}}